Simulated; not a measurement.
{"material": "amorphous In₂Si₂O₇ on GaN", "family": "amorphous insulators on GaN and silicon carbide", "design": {"channel": "GaN", "host": "In", "guest": "Si", "share": 0.5, "nitrogen": 0}, "what": "band alignment of amorphous In₂Si₂O₇ on GaN(0001)", "method": "The line-up is the mean of 10 stacks in r²SCAN, and the insulator's edges are the median of 6 vibrating cells in dielectric-dependent PBE0. All were quenched with the learned potential PET-MAD. The channel's edges are HSE06's, with spin–orbit coupling. The code is our DFT code, but for the channel's lattice and spin–orbit shift and the permittivity, which are VASP's. The interfaces are abrupt, with no interlayer. A stack has a gap if r²SCAN gives it over 0.3 eV at its one k-point. The others are averaged in, and the barriers are unsound if they are the majority. The optical permittivity is from r²SCAN in VASP.", "check_against_measurements": {"summary": "Barriers for holes were compared with 18 photoemission values from three groups, mostly of simple oxides on GaN. A change of insulator within one group's values was 0.63 eV off, against 1.03 eV for predicting no change, but among the metal oxides alone it was hardly better than predicting no change. Barriers for electrons failed the same check (1.6 eV off, no better than no change), and oxynitrides, the interface's own dipole and the other properties are unchecked.", "properties": {"barrier for holes": {"bar": "missed, with an error in a change of 0.63 eV, where 0.5 was allowed and predicting no change gives 1.03", "least_change_taken_as_resolved": "0.65 eV"}}, "failed": {"barrier for electrons": "an error in a change of 1.63 eV, against a bar of 0.50 and 1.60 for predicting no change"}}, "known_limit": "Against 12 measured cases on GaN and SiC, ten of this method's conduction edges were within about 0.8 eV, as often high as low. MgO's was about 3 eV too low, and that of an oxide of Al and Ti 1.5 eV too high. So a change in the barrier for electrons between insulators was no better than predicting none.", "caveats": ["By our own rule, a cell is partly crystallised if its cations' strongest Bragg peak is over half a perfect crystal's. Glassy ones have 0.15 to 0.4 of it, and some lie between.", "The hybrid's gaps of these glasses can miss those of real films by about 2 eV either way. Silica's is 9.9 eV against a measured 8.9 (Afanas'ev and Stesmans, 2000), and MgO's barriers on GaN are 2.3 eV for holes and 0.1 for electrons, against a measured 1.2 and 2.8 (Supardan and colleagues, 2019)."], "against_photoemission": "This very pair wasn't compared. In the check's SiO₂ on GaN, the barrier for holes is within 0.1 eV of the median of 2 series of measurements (whose values span 1.2 eV). This design may miss by another amount.", "percent_of_stacks_with_a_gap": 100.0, "channel_gap_ev": 3.154, "values": {"electron_barrier_ev": 0.395, "hole_barrier_ev": 1.646, "insulator_gap_ev": 5.195, "density_g_cm3": 4.184, "optical_permittivity": 2.917}, "standard_errors_of_sampling": {"electron_barrier_ev": 0.158, "hole_barrier_ev": 0.159, "insulator_gap_ev": 0.093, "density_g_cm3": 0.027, "optical_permittivity": 0.014}, "partly_crystallised_but_counted_with_the_rest": {"stacks": "0 of 10", "cells_of_the_glass": "0 of 6"}, "definitions": "The barrier for holes is the channel's valence edge less the insulator's, and that for electrons is the insulator's conduction edge less the channel's. By our own rule, the glass's valence edge passes over one filled level for every 20 anions, which in oxides usually puts it 0.2 to 0.7 eV under the highest, and with nitrogen can put it further. Its conduction edge passes over up to as many empty levels that are spread over fewer than ten atoms.", "run_times": ["r²SCAN and HSE06 on the channel's crystal in our DFT code (4 atoms): 11 s on 16 vCPUs (Intel Xeon).", "melt, quench and vibrations of the glass with PET-MAD, 6 runs (121 atoms): 1,505 to 3,036 s each on 4 vCPUs (AMD EPYC, Intel Xeon).", "r²SCAN relaxation of the glass in our DFT code, 6 runs (121 atoms): 483 to 802 s each on 16 vCPUs (AMD EPYC, Intel Xeon).", "levels of the glass in our DFT code, once with HSE06 and twice with dielectric-dependent PBE0, 6 runs (121 atoms): 249 to 633 s each on 16 vCPUs (AMD EPYC, Intel Xeon).", "melt and quench of the insulator on the channel with PET-MAD, 10 runs (298 atoms): 911 to 1,715 s each on 16 vCPUs (AMD EPYC, Intel Xeon).", "r²SCAN relaxation of the stack in our DFT code, 10 runs (388 atoms): 369 to 1,154 s each on 16 vCPUs (AMD EPYC, Intel Xeon)."]}